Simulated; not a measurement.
{"series": "Selective deposition: a molecule's loss from a layer of BuPO₃H₂ [butylphosphonic acid] on Si(100)-(2×1), with one H on each dimer atom, by each co-reactant", "what_changes": "the co-reactant", "about": "These values are gathered from the members' own records, and the series may have further members that aren't given here. A pair of members is compared in the methods that have both. The methods disagree on it if two put it in opposite orders, each by more than any stated margin, and it's otherwise too close to tell if one is within that margin. Signs are counted likewise. A percentage is null where the mean size is within the margin. Agreement between methods doesn't show that they're right.", "quantities": [{"quantity": "the energy of the fastest reaction's top, from the reactants, in eV", "methods_and_checks": ["Each member is the first loss from one small, full layer, of a molecule from its better-held half (or of the nearest pairs, for a disulfide). A molecule's going back as it came is left out of the losses by heat. Which sorts were searched depends on what lies near those molecules, such as a proton of the face's, so a difference between members may be their packings' doing. A lower path, or another reaction altogether, may exist. Plane-wave PAW DFT on slabs in the DFT code. Learned potentials proposed the structures, r²SCAN+rVV10 converged them, and any other method is a single point on those. Energies have no zero-point terms. The fastest of the searched reactions is taken for each member, by transition-state theory at 250 °C and 10 Pa, so its sort can change along the series. No rate can exceed the gas's collisions with a site. A star marks what is bound to the surface, and an amorphous face is one small patch, whose sites may not be typical. A product can fall back until its by-product leaves, or until a further step uses it up, which is assumed to take a second. An H atom that splits off an arriving molecule on a metal is assumed not to return. This method's transition states missed our check against measurements: r²SCAN+rVV10 put 18 of 19, mostly of small molecules on silicon and metals, lower against the gas than experiments do, and was off by 0.38 eV on average (76% of their mean size, or 3.7 decades in a rate at 250 °C), and rev-vdW-DF2 by 0.30 eV (59%). A second check judged r²SCAN+rVV10's mean errors by pass marks that we fixed beforehand. Its measurements are mostly of small molecules, and its desorptions mostly of weakly bound ones, near 200 K. The 55 free-energy barriers to desorption from metals were 22% off, mostly too high, which passes, but is no better than guessing one value for all (rev-vdW-DF2 was 30% off, mostly too low, and misses). Without Au and Ag r²SCAN+rVV10's error is 32%, which would miss. The 31 on bare oxides and graphite were 18% off, which passes (rev-vdW-DF2 was 29% off, and misses). The 20 prefactors of desorption were 1.5 decades off, mostly too high, which only just passes, but is no better than guessing one value for all. The 16 free-energy barriers to a first reaction on metals were 26% off, mostly too low, which misses (rev-vdW-DF2 was 26% off, mostly too low, and misses). The 14 free-energy barriers to a layer's decomposition on metals were 51% off, mostly too high, which misses, and is no better than guessing one value for all (rev-vdW-DF2 was 50% off, and misses). The worst was four times too high, in a perfect layer that left its fragments no free site, and 3 more layers gave no value. The 10 chances that a precursor reacts at a collision were 4.2 decades off, too high in 8, which misses, and is no better than guessing one value for all (rev-vdW-DF2 was 4.0 decades off, too high in 8, and misses). About half of those references are our estimates from the dose that saturates a face, whereas the calculation is for its best site. The 12 chances that H₂ or CH₄ reacts at a collision with a metal were 1.6 decades off, too high in 12, which passes (rev-vdW-DF2 was 1.0 decades off, too high in 10, and passes). The 43 full layers' densities were 27% off, which misses. On metals the outcome was right for 42 of 43 molecules that react on heating, and 18 of 27 that leave whole, which misses. Another 5 of its slowest cases hadn't ended. No rate was checked for a precursor of Mo, Ru or Hf, on a native oxide, or for any precursor on a layer. These are calculated steps on ideal slabs, and no forecast of whether or where a film grows, even where the methods agree. A rule that we built on such steps called 22 of 50 published cases of selective deposition rightly (44%), where always saying “no selectivity” gets 25. Our H-terminated Si(100) is taken to keep all its H, but a dimer's loss of H₂ costs only 2.2 eV on average in r²SCAN+rVV10. So a hot face has some bare dimers, whose reactions are left out, and can outweigh those that are given."], "members": [{"member": "H₂ [hydrogen]", "note": "C₄H₁₀O₃P* + H₂ → BuPO₃H₂ + H*. Its top is no saddle, but a structure on the way that stands in for one, so it's rough. An estimate of a top's vibrations is raised by 0.15 eV at 500 K, which is the median excess of the calculated ones in like losses.", "r²SCAN+rVV10": 2.65, "rev-vdW-DF2": 2.57, "optB88-vdW": 2.61, "HSE06-D3(BJ)": 2.71, "ωB97M-V": 2.82}, {"member": "H₂O [water]", "note": "C₄H₁₀O₃P* + H₂O → BuPO₃H₂ + OH*.", "r²SCAN+rVV10": 0.6, "rev-vdW-DF2": 0.58, "optB88-vdW": 0.56, "HSE06-D3(BJ)": 0.77, "ωB97M-V": 0.74}], "agreement": {"margin": 0.03, "all methods": {"on_each_member's_sign": {"agree": 2, "disagree": 0}, "on_each_pair's_order": {"agree": 1, "disagree": 0}}, "rev-vdW-DF2 against r²SCAN+rVV10": {"on_each_member's_sign": {"agree": 2, "disagree": 0}, "on_each_pair's_order": {"agree": 1, "disagree": 0}, "mean_difference": -0.05, "mean_absolute_difference_as_percent_of_the_mean_size": 3.1, "mean_absolute_difference_in_changes_between_members_as_percent_of_their_mean_size": 2.9}, "optB88-vdW against r²SCAN+rVV10": {"on_each_member's_sign": {"agree": 2, "disagree": 0}, "on_each_pair's_order": {"agree": 1, "disagree": 0}, "mean_difference": -0.04, "mean_absolute_difference_as_percent_of_the_mean_size": 2.5, "mean_absolute_difference_in_changes_between_members_as_percent_of_their_mean_size": 0.0}, "HSE06-D3(BJ) against r²SCAN+rVV10": {"on_each_member's_sign": {"agree": 2, "disagree": 0}, "on_each_pair's_order": {"agree": 1, "disagree": 0}, "mean_difference": 0.115, "mean_absolute_difference_as_percent_of_the_mean_size": 7.1, "mean_absolute_difference_in_changes_between_members_as_percent_of_their_mean_size": 5.4}, "ωB97M-V against r²SCAN+rVV10": {"on_each_member's_sign": {"agree": 2, "disagree": 0}, "on_each_pair's_order": {"agree": 1, "disagree": 0}, "mean_difference": 0.155, "mean_absolute_difference_as_percent_of_the_mean_size": 9.5, "mean_absolute_difference_in_changes_between_members_as_percent_of_their_mean_size": 1.5}}}, {"quantity": "the fastest reaction's barrier from the bound molecule, in eV", "methods_and_checks": ["Each member is the first loss from one small, full layer, of a molecule from its better-held half (or of the nearest pairs, for a disulfide). A molecule's going back as it came is left out of the losses by heat. Which sorts were searched depends on what lies near those molecules, such as a proton of the face's, so a difference between members may be their packings' doing. A lower path, or another reaction altogether, may exist. Plane-wave PAW DFT on slabs in the DFT code. Learned potentials proposed the structures, r²SCAN+rVV10 converged them, and any other method is a single point on those. Energies have no zero-point terms. The fastest of the searched reactions is taken for each member, by transition-state theory at 250 °C and 10 Pa, so its sort can change along the series. No rate can exceed the gas's collisions with a site. A star marks what is bound to the surface, and an amorphous face is one small patch, whose sites may not be typical. A product can fall back until its by-product leaves, or until a further step uses it up, which is assumed to take a second. An H atom that splits off an arriving molecule on a metal is assumed not to return. This method's transition states missed our check against measurements: r²SCAN+rVV10 put 18 of 19, mostly of small molecules on silicon and metals, lower against the gas than experiments do, and was off by 0.38 eV on average (76% of their mean size, or 3.7 decades in a rate at 250 °C), and rev-vdW-DF2 by 0.30 eV (59%). A second check judged r²SCAN+rVV10's mean errors by pass marks that we fixed beforehand. Its measurements are mostly of small molecules, and its desorptions mostly of weakly bound ones, near 200 K. The 55 free-energy barriers to desorption from metals were 22% off, mostly too high, which passes, but is no better than guessing one value for all (rev-vdW-DF2 was 30% off, mostly too low, and misses). Without Au and Ag r²SCAN+rVV10's error is 32%, which would miss. The 31 on bare oxides and graphite were 18% off, which passes (rev-vdW-DF2 was 29% off, and misses). The 20 prefactors of desorption were 1.5 decades off, mostly too high, which only just passes, but is no better than guessing one value for all. The 16 free-energy barriers to a first reaction on metals were 26% off, mostly too low, which misses (rev-vdW-DF2 was 26% off, mostly too low, and misses). The 14 free-energy barriers to a layer's decomposition on metals were 51% off, mostly too high, which misses, and is no better than guessing one value for all (rev-vdW-DF2 was 50% off, and misses). The worst was four times too high, in a perfect layer that left its fragments no free site, and 3 more layers gave no value. The 10 chances that a precursor reacts at a collision were 4.2 decades off, too high in 8, which misses, and is no better than guessing one value for all (rev-vdW-DF2 was 4.0 decades off, too high in 8, and misses). About half of those references are our estimates from the dose that saturates a face, whereas the calculation is for its best site. The 12 chances that H₂ or CH₄ reacts at a collision with a metal were 1.6 decades off, too high in 12, which passes (rev-vdW-DF2 was 1.0 decades off, too high in 10, and passes). The 43 full layers' densities were 27% off, which misses. On metals the outcome was right for 42 of 43 molecules that react on heating, and 18 of 27 that leave whole, which misses. Another 5 of its slowest cases hadn't ended. No rate was checked for a precursor of Mo, Ru or Hf, on a native oxide, or for any precursor on a layer. These are calculated steps on ideal slabs, and no forecast of whether or where a film grows, even where the methods agree. A rule that we built on such steps called 22 of 50 published cases of selective deposition rightly (44%), where always saying “no selectivity” gets 25. Our H-terminated Si(100) is taken to keep all its H, but a dimer's loss of H₂ costs only 2.2 eV on average in r²SCAN+rVV10. So a hot face has some bare dimers, whose reactions are left out, and can outweigh those that are given."], "members": [{"member": "H₂ [hydrogen]", "note": "C₄H₁₀O₃P* + H₂ → BuPO₃H₂ + H*. Its top is no saddle, but a structure on the way that stands in for one, so it's rough. An estimate of a top's vibrations is raised by 0.15 eV at 500 K, which is the median excess of the calculated ones in like losses.", "r²SCAN+rVV10": 2.69, "rev-vdW-DF2": 2.63, "optB88-vdW": 2.7, "HSE06-D3(BJ)": 2.78, "ωB97M-V": 2.88}, {"member": "H₂O [water]", "note": "C₄H₁₀O₃P* + H₂O → BuPO₃H₂ + OH*.", "r²SCAN+rVV10": 1.03, "rev-vdW-DF2": 0.94, "optB88-vdW": 0.98, "HSE06-D3(BJ)": 1.09, "ωB97M-V": 1.19}], "agreement": {"margin": 0.03, "all methods": {"on_each_member's_sign": {"agree": 2, "disagree": 0}, "on_each_pair's_order": {"agree": 1, "disagree": 0}}, "rev-vdW-DF2 against r²SCAN+rVV10": {"on_each_member's_sign": {"agree": 2, "disagree": 0}, "on_each_pair's_order": {"agree": 1, "disagree": 0}, "mean_difference": -0.075, "mean_absolute_difference_as_percent_of_the_mean_size": 4.0, "mean_absolute_difference_in_changes_between_members_as_percent_of_their_mean_size": 1.8}, "optB88-vdW against r²SCAN+rVV10": {"on_each_member's_sign": {"agree": 2, "disagree": 0}, "on_each_pair's_order": {"agree": 1, "disagree": 0}, "mean_difference": -0.02, "mean_absolute_difference_as_percent_of_the_mean_size": 1.6, "mean_absolute_difference_in_changes_between_members_as_percent_of_their_mean_size": 3.6}, "HSE06-D3(BJ) against r²SCAN+rVV10": {"on_each_member's_sign": {"agree": 2, "disagree": 0}, "on_each_pair's_order": {"agree": 1, "disagree": 0}, "mean_difference": 0.075, "mean_absolute_difference_as_percent_of_the_mean_size": 4.0, "mean_absolute_difference_in_changes_between_members_as_percent_of_their_mean_size": 1.8}, "ωB97M-V against r²SCAN+rVV10": {"on_each_member's_sign": {"agree": 2, "disagree": 0}, "on_each_pair's_order": {"agree": 1, "disagree": 0}, "mean_difference": 0.175, "mean_absolute_difference_as_percent_of_the_mean_size": 9.4, "mean_absolute_difference_in_changes_between_members_as_percent_of_their_mean_size": 1.8}}}, {"quantity": "the fastest reaction's effective free-energy barrier G at 250 °C and 10 Pa, in eV, such that its rate for a site is (kT/h) exp(−G/kT)", "methods_and_checks": ["Each member is the first loss from one small, full layer, of a molecule from its better-held half (or of the nearest pairs, for a disulfide). A molecule's going back as it came is left out of the losses by heat. Which sorts were searched depends on what lies near those molecules, such as a proton of the face's, so a difference between members may be their packings' doing. A lower path, or another reaction altogether, may exist. Plane-wave PAW DFT on slabs in the DFT code. Learned potentials proposed the structures, r²SCAN+rVV10 converged them, and any other method is a single point on those. Energies have no zero-point terms. The fastest of the searched reactions is taken for each member, by transition-state theory at 250 °C and 10 Pa, so its sort can change along the series. No rate can exceed the gas's collisions with a site. A star marks what is bound to the surface, and an amorphous face is one small patch, whose sites may not be typical. A product can fall back until its by-product leaves, or until a further step uses it up, which is assumed to take a second. An H atom that splits off an arriving molecule on a metal is assumed not to return. This method's transition states missed our check against measurements: r²SCAN+rVV10 put 18 of 19, mostly of small molecules on silicon and metals, lower against the gas than experiments do, and was off by 0.38 eV on average (76% of their mean size, or 3.7 decades in a rate at 250 °C), and rev-vdW-DF2 by 0.30 eV (59%). A second check judged r²SCAN+rVV10's mean errors by pass marks that we fixed beforehand. Its measurements are mostly of small molecules, and its desorptions mostly of weakly bound ones, near 200 K. The 55 free-energy barriers to desorption from metals were 22% off, mostly too high, which passes, but is no better than guessing one value for all (rev-vdW-DF2 was 30% off, mostly too low, and misses). Without Au and Ag r²SCAN+rVV10's error is 32%, which would miss. The 31 on bare oxides and graphite were 18% off, which passes (rev-vdW-DF2 was 29% off, and misses). The 20 prefactors of desorption were 1.5 decades off, mostly too high, which only just passes, but is no better than guessing one value for all. The 16 free-energy barriers to a first reaction on metals were 26% off, mostly too low, which misses (rev-vdW-DF2 was 26% off, mostly too low, and misses). The 14 free-energy barriers to a layer's decomposition on metals were 51% off, mostly too high, which misses, and is no better than guessing one value for all (rev-vdW-DF2 was 50% off, and misses). The worst was four times too high, in a perfect layer that left its fragments no free site, and 3 more layers gave no value. The 10 chances that a precursor reacts at a collision were 4.2 decades off, too high in 8, which misses, and is no better than guessing one value for all (rev-vdW-DF2 was 4.0 decades off, too high in 8, and misses). About half of those references are our estimates from the dose that saturates a face, whereas the calculation is for its best site. The 12 chances that H₂ or CH₄ reacts at a collision with a metal were 1.6 decades off, too high in 12, which passes (rev-vdW-DF2 was 1.0 decades off, too high in 10, and passes). The 43 full layers' densities were 27% off, which misses. On metals the outcome was right for 42 of 43 molecules that react on heating, and 18 of 27 that leave whole, which misses. Another 5 of its slowest cases hadn't ended. No rate was checked for a precursor of Mo, Ru or Hf, on a native oxide, or for any precursor on a layer. These are calculated steps on ideal slabs, and no forecast of whether or where a film grows, even where the methods agree. A rule that we built on such steps called 22 of 50 published cases of selective deposition rightly (44%), where always saying “no selectivity” gets 25. Our H-terminated Si(100) is taken to keep all its H, but a dimer's loss of H₂ costs only 2.2 eV on average in r²SCAN+rVV10. So a hot face has some bare dimers, whose reactions are left out, and can outweigh those that are given."], "members": [{"member": "H₂ [hydrogen]", "note": "C₄H₁₀O₃P* + H₂ → BuPO₃H₂ + H*. Its top is no saddle, but a structure on the way that stands in for one, so it's rough. An estimate of a top's vibrations is raised by 0.15 eV at 500 K, which is the median excess of the calculated ones in like losses. In r²SCAN+rVV10 that rate is 10^-23.4 s⁻¹.", "r²SCAN+rVV10": 3.78, "rev-vdW-DF2": 3.71, "optB88-vdW": 3.75, "HSE06-D3(BJ)": 3.85, "ωB97M-V": 3.96}, {"member": "H₂O [water]", "note": "C₄H₁₀O₃P* + H₂O → BuPO₃H₂ + OH*. In r²SCAN+rVV10 that rate is 10^-5.5 s⁻¹.", "r²SCAN+rVV10": 1.93, "rev-vdW-DF2": 1.91, "optB88-vdW": 1.89, "HSE06-D3(BJ)": 2.1, "ωB97M-V": 2.08}], "agreement": {"margin": 0.05, "all methods": {"on_each_member's_sign": {"agree": 2, "disagree": 0}, "on_each_pair's_order": {"agree": 1, "disagree": 0}}, "rev-vdW-DF2 against r²SCAN+rVV10": {"on_each_member's_sign": {"agree": 2, "disagree": 0}, "on_each_pair's_order": {"agree": 1, "disagree": 0}, "mean_difference": -0.045, "mean_absolute_difference_as_percent_of_the_mean_size": 1.6, "mean_absolute_difference_in_changes_between_members_as_percent_of_their_mean_size": 2.7}, "optB88-vdW against r²SCAN+rVV10": {"on_each_member's_sign": {"agree": 2, "disagree": 0}, "on_each_pair's_order": {"agree": 1, "disagree": 0}, "mean_difference": -0.035, "mean_absolute_difference_as_percent_of_the_mean_size": 1.2, "mean_absolute_difference_in_changes_between_members_as_percent_of_their_mean_size": 0.5}, "HSE06-D3(BJ) against r²SCAN+rVV10": {"on_each_member's_sign": {"agree": 2, "disagree": 0}, "on_each_pair's_order": {"agree": 1, "disagree": 0}, "mean_difference": 0.12, "mean_absolute_difference_as_percent_of_the_mean_size": 4.2, "mean_absolute_difference_in_changes_between_members_as_percent_of_their_mean_size": 5.4}, "ωB97M-V against r²SCAN+rVV10": {"on_each_member's_sign": {"agree": 2, "disagree": 0}, "on_each_pair's_order": {"agree": 1, "disagree": 0}, "mean_difference": 0.165, "mean_absolute_difference_as_percent_of_the_mean_size": 5.8, "mean_absolute_difference_in_changes_between_members_as_percent_of_their_mean_size": 1.6}}}]}